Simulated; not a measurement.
{"formula": "Ca8PtN4", "space_group": "F-43m", "property": "Pockels effect", "method": {"name": "r²SCAN perturbation theory for χ⁽²⁾, the Raman tensors, the Born charges and the vibrations at Γ, in a clamped cell at 0 K and at low optical frequency", "program": "The DFT code, with our own scripts for combining those by Veithen, Gonze and Ghosez's formula", "known_error": "The error of these figures isn't known, since our tests against measurement counted no such run."}, "notes": ["A direction in square brackets is a lattice vector's.", "The values leave out spin–orbit coupling.", "The remaining notes are on the crystal's structure and ground state.", "With spin–orbit coupling a gap in r²SCAN is usually too narrow, so it needn't be nearer the real one than the gap without."], "caution": "Some of these results are doubtful; see the notes after them.", "values": {"largest_r_pm_per_V": null, "largest_n3r_pm_per_V": null, "largest_n3r_over_the_permittivity_along_the_field_pm_per_V": null}, "structure": {"cell": {"a": 10.546}, "sites": [["Ca", "16e", 0.1454, 0.1454, 0.1454], ["Ca", "16e", 0.608, 0.608, 0.608], ["Pt", "4a", 0, 0, 0], ["N", "16e", 0.3765, 0.3765, 0.3765]], "relaxed_in": "r²SCAN", "starting_structure": "a calculated one from the Alexandria database"}, "ground_state": {"method": "r²SCAN", "program": "dft", "energy_above_hull_meV_per_atom": 88, "magnetic_order": "none"}, "notes_on_the_results": {"notes": ["This run failed a check, so its figures are only in these notes, as calculated, and aren't given as values. In r²SCAN the least direct gap is only 0.69 eV, under our limit of 0.7 eV, below which a response of third order depends strongly on the gap, and may not be converged.", "The electrons' response keeps r²SCAN's own gap, which is about 0.6 eV on its k-mesh, though a mesh can miss the band edges. The cell is clamped, as above its acoustic resonances, so the part that a piezoelectric strain adds is left out.", "r in pm/V, with its electrons' and its ions' parts in brackets, and x, y and z along a, b and c: r₄₁ = +10.3 (+11.7, −1.35), and symmetry gives the rest.", "The largest coefficient for any polarisation of the light and direction of the field is 11.9 pm/V, for light polarised along [111] and a field along [111]. The clamped permittivity along that field is 19.2.", "Of that coefficient, taken as positive, the electrons give +13.5 pm/V and the ions −1.56. The ions' largest parts come from the vibrations at 63 cm⁻¹ (−2.92 pm/V, with its kinetic energy 58% on Pt and 37% on Ca), 324 cm⁻¹ (+0.59 pm/V, with 86% on N and 14% on Ca) and 274 cm⁻¹ (+0.51 pm/V, with 98% on Ca).", "The electrons' refractive index n at low frequency is 3.488. A field E changes the refractive index n by −n³rE/2.", "The product n³r reaches 506 pm/V, for about the same light and field as r.", "The ratio of n³r to the clamped permittivity along the field reaches 26.3 pm/V, for about the same light and field as r.", "The remaining notes are on the crystal's structure and ground state.", "At its size, the gap in r²SCAN is typically 20 to 40% too narrow, by our tests, and can be under half the real one."]}, "run_times": {"this_property": ["r²SCAN DFPT Raman tensors and χ⁽²⁾ with their ground state (13 atoms, 3×3×3 k-mesh, 6×6×6 k-mesh for the density and further k-points of its own for the field's response): 73 s on 16 vCPUs (Intel Xeon).", "r²SCAN DFPT Γ-point phonons, permittivity and Born charges with their ground state (13 atoms, 5×5×5 k-mesh, further k-points of its own for the field's response): 58 s on 16 vCPUs (Intel Xeon).", "Together these used 35 vCPU-minutes."]}}